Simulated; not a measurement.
{"formula": "SrLaSbTe", "space_group": "R3m", "property": "point defect", "of": {"defect": "Te on Sb's site"}, "method": {"name": "HSE06 supercell at one k-point, with the atoms held where r²SCAN+rVV10 left them after a search in PBEsol, and corrected for its size", "program": "VASP 6.6.1, with our DFT code for the band gap and the permittivities, and pydefect 0.10.1 for the correction"}, "notes": ["Charges from +1 to −1 were calculated, in a supercell of 48 atoms whose images lie 12.4 Å apart. There, at one mean-value k-point, away from Γ, VASP relaxed ten defect structures with PBEsol, and then, with r²SCAN+rVV10, the best at each charge that the defect held. A relaxation stops, often at its first step in the second functional, once it is predicted to gain under 4 meV more in the first or 8 meV in the second, and that gain is counted. One that runs out of steps may have up to 50 meV left. The size correction (after Kumagai and Oba) uses a static permittivity of 14.7 to 19.0 by axis.", "Only the nearest neighbours are listed, so longer bonds may be left out.", "A shallow level's depth isn't the hybrid's own, since the model takes its mass and permittivity from the study in r²SCAN.", "The remaining notes are on the crystal's structure and ground state.", "Without spin–orbit coupling, a narrow gap in r²SCAN+rVV10 of a compound of Sb, Te, Hg or Tl can be too wide as well as too narrow.", "With spin–orbit coupling a gap in r²SCAN+rVV10 is usually too narrow, so it needn't be nearer the real one than the gap without."], "caution": "Some of these results are doubtful; see the notes after them.", "structure": {"cell": {"a": 4.674, "c": 22.954}, "sites": [["Sr", "3a", 0, 0, 0], ["La", "3a", 0, 0, 0.4928], ["Sb", "3a", 0, 0, 0.7514], ["Te", "3a", 0, 0, 0.2448]], "relaxed_in": "r²SCAN+rVV10", "starting_structure": "a calculated one from the Alexandria database"}, "values": {"host_band_gap_eV": 0.91, "stable_charges": [1, 0], "transition_levels": [{"charges": "+1/0", "above_valence_band_eV": 0.9, "below_conduction_band_eV": 0.01, "kind": "shallow donor"}]}, "ground_state": {"method": "r²SCAN+rVV10", "program": "our DFT code", "energy_above_hull_meV_per_atom": 66, "magnetic_order": "none"}, "notes_on_the_results": {"notes": ["VASP then ran HSE06 on two of the defect's structures and on the perfect cell, with the atoms held. Those are the states that were stable in r²SCAN or might become so, and the hybrid hasn't tested any other charge. The valence-band top is the perfect cell's highest level, moved by r²SCAN's step from its k-point to the true top, and the gap of 0.9 eV is HSE06's by our DFT code. These values leave out spin–orbit coupling, which narrows the ground state's gap by 0.20 eV.", "As the Fermi level rises through the gap, the defect's charge goes from +1 to 0. (+1/0) is shallow: no deeper state of its electron was found, and a hydrogen-like model with a calculated band mass of 0.32 free-electron masses binds it by roughly 0.014 eV. No negative state was found to be stable in the gap.", "Counting from the valence-band top, the study from r²SCAN+rVV10's energies, in the same gap, has (+1/0) shallow, about 0.014 eV from the conduction-band bottom by a hydrogen-like model.", "At a charge of +1, it has 3 La at 3.29 Å and 3 Sr at 3.37 Å, where Sb had 3 La at 3.20 Å and 3 Sr at 3.33 Å.", "In HSE06 some of the charge is in a band at a charge of 0, so that state is left out.", "Much of the conduction-band bottom lies on La, whose 4f levels r²SCAN+rVV10 misplaces, so the defect's levels are less sure than usual. At a charge of −1 the extra electrons spread widely from each of the search's usual starting structures that settled in PBEsol, whose conduction band lies too low. So four distorted starting structures were relaxed again at a k-point where that band lies 0.23 eV higher. None gave a settled structure with those electrons localised in the gap. A DX centre isn't ruled out.", "These further numbers aren't settled. A state at a charge of 0 isn't counted, since some of the charge is in a band. If it is counted, then by HSE06's own states, at +1 and 0, (+1/0) lies 0.31 eV inside the conduction band. The energy of so spread an electron depends on the cell. At its one k-point, the perfect crystal's lowest empty level lies 0.51 eV above the conduction-band bottom, and the electron gains up to 0.08 eV by exchange with itself."], "on_the_method": {"known_error": "This sort of defect wasn't checked systematically, but donors' levels deeper than 0.1 eV were 0.3 eV from measured ones on average, and anion vacancies' 0.5 eV."}}, "run_times": {"this_property": ["Our DFT code, r²SCAN single point, 2 runs (4 atoms): 5 s (64 k-points) and 9 s (256 k-points) on 4 vCPUs (AMD EPYC).", "Our DFT code, r²SCAN single point with band energies, 3 runs (4 atoms): from 6 s (108 k-points, bands at 4 k-points) to 13 s (196 k-points, bands at 98 k-points) on 4 vCPUs (AMD EPYC), summing to 27 s.", "Our DFT code, HSE06 single point (4 atoms, 108 k-points): 15 s on 16 vCPUs (AMD EPYC).", "Our DFT code, r²SCAN DFPT Γ-point phonons, permittivity and Born charges with their ground state (4 atoms, 196 k-points, further k-points of its own for the field's response): 38 s on 16 vCPUs (AMD EPYC).", "pydefect, finite-size charge corrections, 10 runs: 2 to 3 s each on 4 vCPUs, summing to 22 s.", "Its runs, timed or not, include those on the perfect crystal, and the semilocal search for the defect's structures."]}}